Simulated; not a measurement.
{"formula": "C32H30N2O8", "space_group": "P1", "property": "refractive index and optical absorption", "method": {"name": "r²SCAN+rVV10 by independent particles, moved to HSE06's gap, without excitons, local fields, phonons or spin–orbit coupling", "program": "dft", "known_error": "In our tests on three crystals of molecules or rare-gas atoms the refractive index was 6 to 9% too high, partly because their relaxed cells are denser than the measured ones."}, "notes": ["Local fields, which are strong in a molecule or a molecular ion, would lower the index most along its bonds, and can halve the birefringence, though they hardly changed a carbonate's.", "The onsets rest on HSE06's gap, which is too narrow in such crystals, and leave out excitons, which lower a real edge and so take back much of that error, or reverse it. In our two tests, that gap lay 0.3 and 0.4 eV above the measured edge of absorption.", "Coordinates of k are in the reciprocal axes of the conventional cell.", "The remaining notes are on the crystal's structure and ground state.", "In a crystal of molecules, the gap in r²SCAN+rVV10 was typically 35 to 45% narrower than by G₀W₀ in our tests."], "values": {"refractive_index_at_long_wavelengths": 1.75, "electronic_permittivity": 3.06, "refractive_index_at_589_nm": 1.8, "refractive_index_at_589_nm_by_polarisation": {"at 26° from a": 1.71, "at 46° from c": 1.72, "at 37° from b": 1.97}, "birefringence_at_long_wavelengths": 0.214, "birefringence_at_589_nm": 0.257, "abbe_number": 17, "onset_of_direct_absorption_at_1_per_μm_eV": 3.0, "onset_above_band_gap_eV": 0.01, "onset_of_direct_absorption_at_10_per_μm_eV": 3.82, "direct_absorption_at_589_nm_per_μm": 0, "efficiency_of_an_ideal_solar_cell_0.5_μm_thick_by_direct_absorption_percent": 1.8}, "structure": {"cell": {"a": 7.213, "b": 8.083, "c": 13, "alpha": 99.04, "beta": 100.08, "gamma": 110.02}, "sites": [["C", "1a", 0, 0, 0], ["C", "1a", -0.0042, 0.2483, 0.3503], ["C", "1a", 0.0058, 0.9895, 0.4124], ["C", "1a", 0.0628, 0.24, 0.7886], ["C", "1a", 0.0703, 0.3563, 0.4537], ["C", "1a", 0.0795, 0.0956, 0.5174], ["C", "1a", 0.1148, 0.28, 0.5393], ["C", "1a", 0.1522, 0.6042, 0.969], ["C", "1a", 0.2019, 0.403, 0.6529], ["C", "1a", 0.2106, 0.5504, 0.0617], ["C", "1a", 0.2302, 0.3029, 0.7388], ["C", "1a", 0.2933, 0.6735, 0.9109], ["C", "1a", 0.3874, 0.7198, 0.6348], ["C", "1a", 0.4012, 0.5553, 0.66], ["C", "1a", 0.4105, 0.2818, 0.7668], ["C", "1a", 0.4108, 0.5646, 0.0968], ["C", "1a", 0.4384, 0.0491, 0.2067], ["C", "1a", 0.4487, 0.9454, 0.28], ["C", "1a", 0.4625, 0.1687, 0.8386], ["C", "1a", 0.4713, 0.2321, 0.2429], ["C", "1a", 0.4723, 0.5065, 0.1968], ["C", "1a", 0.4929, 0.6872, 0.9453], ["C", "1a", 0.495, 0.0195, 0.3905], ["C", "1a", 0.5067, 0.9008, 0.4638], ["C", "1a", 0.5164, 0.3094, 0.3531], ["C", "1a", 0.5287, 0.2023, 0.4256], ["C", "1a", 0.5515, 0.633, 0.0379], ["C", "1a", 0.5566, 0.9834, 0.5835], ["C", "1a", 0.5778, 0.5278, 0.6877], ["C", "1a", 0.7867, 0.6425, 0.6822], ["C", "1a", 0.9291, 0.0905, 0.9175], ["C", "1a", 0.9637, 0.0652, 0.3271], ["H", "1a", 0.0304, 0.8848, 0.9621], ["H", "1a", -0.0046, 0.59, 0.9416], ["H", "1a", 0.0936, 0.4982, 0.467], ["H", "1a", 0.1106, 0.0323, 0.5826], ["H", "1a", 0.0927, 0.464, 0.6672], ["H", "1a", 0.1389, 0.0961, 0.0572], ["H", "1a", 0.1007, 0.4978, 0.1075], ["H", "1a", 0.2475, 0.7145, 0.8381], ["H", "1a", 0.3428, 0.0344, 0.8193], ["H", "1a", 0.4058, 0.9927, 0.1212], ["H", "1a", 0.3729, 0.5142, 0.2504], ["H", "1a", 0.4208, 0.8038, 0.2534], ["H", "1a", 0.4412, 0.0349, 0.6012], ["H", "1a", 0.4788, 0.2303, 0.9226], ["H", "1a", 0.5413, 0.4502, 0.3824], ["H", "1a", 0.5644, 0.2641, 0.5106], ["H", "1a", 0.6021, 0.7387, 0.8991], ["H", "1a", 0.6052, 0.1573, 0.8302], ["H", "1a", 0.6297, 0.5906, 0.2408], ["H", "1a", 0.7, 0.3546, 0.7452], ["H", "1a", 0.7073, 0.6436, 0.0652], ["H", "1a", 0.705, 0.0946, 0.6094], ["H", "1a", 0.7845, 0.6824, 0.606], ["H", "1a", 0.7905, -0.0004, 0.8571], ["H", "1a", 0.8523, 0.7676, 0.7453], ["H", "1a", 0.8871, 0.5686, 0.6922], ["H", "1a", 0.8844, 0.9536, 0.0441], ["H", "1a", 0.9026, 0.2085, 0.9545], ["H", "1a", 0.9065, 0.9865, 0.2449], ["H", "1a", 0.9831, 0.8473, 0.3977], ["O", "1a", 0.0906, 0.1493, 0.8634], ["O", "1a", 0.2277, 0.7429, 0.6117], ["O", "1a", 0.4554, 0.3221, 0.165], ["O", "1a", 0.4791, 0.7415, 0.4326], ["O", "1a", 0.5697, 0.8528, 0.6425], ["O", "1a", 0.8946, 0.2383, 0.1699], ["O", "1a", 0.9059, 0.2696, 0.7655], ["O", "1a", 0.9682, 0.491, 0.2838], ["N", "1a", 0.5693, 0.3779, 0.7275], ["N", "1a", 0.9494, 0.3317, 0.2621]], "relaxed_in": "r²SCAN+rVV10", "starting_structure": "a measured one from the Crystallography Open Database"}, "ground_state": {"method": "r²SCAN+rVV10", "program": "dft", "energy_above_hull_meV_per_atom": 245, "magnetic_order": "none"}, "notes_on_the_results": {"notes": ["Every transition is moved up by 0.90 eV, which makes the least direct gap 2.98 eV, as in HSE06. That is also its band gap.", "The transition across r²SCAN+rVV10's least direct gap, at the zone-boundary point k = (0.5, −0.5, 0), is weak: its Kane energy 2|p|²/m is 0.01 eV, as a mean over polarisations. The first transition at that point whose mean Kane energy is 1 eV or more lies 1.43 eV higher.", "Some polarisation reaches 1 per μm at 2.98 eV, and each has done so by 3.85 eV. But they don't all reach it at once until 4.47 eV.", "Up to 10 eV, the mean ε₂, smoothed by 0.1 eV, has 5 peaks, of which the lowest in energy and the most prominent are 1.3 at 3.9 eV, 3.7 at 4.5 eV, 2.1 at 5.6 eV and 3.7 at 6.2 eV.", "Sunlight (AM1.5G) offers 2.0 mA/cm² above the band gap of 2.98 eV, of which a film 500 nm thick on a mirror, with no reflection at its front, absorbs 0.7. With only the radiative loss of a perfect absorber with that gap, a film's efficiency would be 1.8%.", "The remaining notes are on the crystal's structure and ground state.", "Its volume ends 6% smaller than in the measured structure from which it began. The calculation leaves out thermal and zero-point expansion."]}, "run_times": {"this_property": ["HSE06 single point with band energies (72 atoms, 18 k-points, bands at 6 k-points): 1.7 min on 32 vCPUs (Intel Xeon).", "r²SCAN+rVV10 single point with independent-particle optics (72 atoms, 24 k-points, 12-point k-mesh for the optics, 277 bands, k·p interpolation between the k-points): 81 s on 16 vCPUs (AMD EPYC).", "r²SCAN+rVV10 single point with independent-particle optics (72 atoms, 24 k-points, 1 k-point for the optics, 92 empty bands): 78 s on 16 vCPUs (Intel Xeon).", "Together these used 97 vCPU-minutes."]}}